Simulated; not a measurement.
{"formula": "BeF2", "space_group": "P4_12_12", "property": "band gap", "method": {"name": "HSE06, without phonons or spin–orbit coupling, but for the values that name the coupling", "program": "dft"}, "caution": "The crystal's structure or ground state is in some doubt; see the notes after the results.", "structure": {"cell": {"a": 4.695, "c": 6.354}, "sites": [["Be", "4a", 0.1845, 0.1845, 0], ["F", "8b", 0.132, 0.7669, 0.4431]], "relaxed_in": "r²SCAN", "starting_structure": "a calculated one from the Materials Cloud three-dimensional crystals database, as copied in the data set Massive Atomic Diversity"}, "values": {"band_gap_eV": 10.67, "gap_type": "direct", "valence_top_at": "Γ", "conduction_bottom_at": "Γ", "least_direct_gap_eV": 10.67, "band_gap_with_spin_orbit_eV": 10.67}, "ground_state": {"method": "r²SCAN", "program": "dft", "energy_above_hull_meV_per_atom": 6, "band_gap_eV": 9.22, "magnetic_order": "none"}, "notes_on_the_results": {"notes": ["Spin–orbit coupling doesn't change the gap in r²SCAN on this structure, and so is taken not to change HSE06's.", "The remaining notes are on the crystal's structure and ground state.", "The crystal lies 6 meV per atom above another structure of this formula, a measured one (COD 4324085) in space group P3_121."], "on_the_method": {"known_error": "In our tests on 19 halides to which it gave over 6 eV, HSE06 was 2 eV narrower than the measured gap on average."}}, "run_times": {"this_property": ["HSE06 single point (12 atoms, 32 k-points): 5 s on 16 vCPUs (AMD EPYC).", "r²SCAN+SOC single point with band energies (12 atoms, 64 k-points, with a search for the band edges over many further k-points): 15 s on 16 vCPUs (AMD EPYC).", "Together these used 5.3 vCPU-minutes.", "Of these, the runs added for a study of the band edges with spin–orbit coupling (methods run: r²SCAN+SOC) used 4.0 vCPU-minutes.", "A calculation may also rest on runs that weren't added for it."]}}